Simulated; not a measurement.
{"formula": "MgNi5Al6", "space_group": "Cmmm", "property": "relaxed structure and formation energy", "method": {"name": "r²SCAN", "program": "dft", "known_error": "On alloys and other crystals with few anions or none in our tests, it missed measured formation enthalpies by 0.05 eV per atom and volumes by 1.5% on average. Its competing phases and elements may have used any of our builds. Put on one zero, their energies agreed within 0.13 meV per atom in nine of ten, but about one magnetic run in fifty ended in another state."}, "notes": ["A learned potential took the relaxation's first steps, and DFT finished it. No distortion of lower symmetry was looked for, except any that an order of spins or orbitals brings, so the crystal may be unstable against one.", "The hull is built from a list of measured and predicted phases of these elements, in the same method. Most of those were relaxed by a learned potential and then loosely by DFT, which in a few left the potential's cell as it was.", "In our tests the cohesive energies of 22 transition metals missed by 0.4 eV per atom on average, and a compound carries its elements' errors in proportion.", "The states at the Fermi level are averaged over about 0.1 eV.", "A label such as Ni1 counts that element's sites, in the structure's order.", "The formation energy is relative to hcp Mg, ferromagnetic fcc Ni and fcc Al.", "Our list of phases has no other structure of this formula, so none was compared."], "values": {"formation_energy_eV_per_atom": -0.504, "energy_above_hull_meV_per_atom": 103, "cohesive_energy_eV_per_atom": 4.38, "band_gap_eV": 0.0, "states_at_fermi_level_per_eV_per_atom": 0.29, "unenhanced_sommerfeld_coefficient_mJ_per_K2_per_mol_of_atoms": 0.69, "density_g_per_cm3": 5.3, "volume_Å3_per_atom": 12.53, "magnetic_order": "none", "dimensions_of_bonding": 3, "is_polar": false, "nearest_neighbours_Å": {"Ni–Al": 2.44, "Mg–Al": 2.61}, "neighbours": {"Mg": "8 Al (4 at 2.61 and 4 at 2.65 Å) and 6 Ni (4 at 2.87 and 2 at 2.97 Å)", "Ni1": "8 Al (4 at 2.46 and 4 at 2.58 Å), 4 Ni at 2.89 Å and 2 Mg at 2.97 Å", "Ni2": "8 Al (2 at 2.53, 4 at 2.57 and 2 at 2.58 Å), 2 Mg at 2.87 Å and 4 Ni (2 at 2.97 and 2 at 2.98 Å)", "Ni3": "8 Al (2 at 2.44, 2 at 2.45 and 4 at 2.50 Å) and 6 Ni (2 at 2.89, 2 at 2.93 and 2 at 2.97 Å)", "Al1": "6 Ni (2 at 2.45, 2 at 2.46 and 2 at 2.58 Å), 2 Mg at 2.61 Å and 5 Al (1 at 2.70 and 4 at 2.97 Å)", "Al2": "7 Ni at 2.44 to 2.58 Å, 1 Mg at 2.65 Å and 5 Al (2 at 2.77, 1 at 2.85 and 2 at 2.97 Å)"}, "lowest_mixture_of_other_formulas": [{"formula": "Ni3Al4", "space_group": "Ia-3d", "share_of_atoms": 0.583, "formation_energy_eV_per_atom": -0.654, "structure_is_from": "the Materials Project"}, {"formula": "NiAl", "space_group": "Pm-3m", "share_of_atoms": 0.333, "formation_energy_eV_per_atom": -0.676, "structure_is_from": "the Materials Project"}, {"formula": "Mg", "share_of_atoms": 0.083}], "energy_above_that_mixture_meV_per_atom": 103}, "structure": {"cell": {"a": 4.105, "b": 12.344, "c": 5.933}, "sites": [["Mg", "2a", 0, 0, 0], ["Ni", "2d", 0, 0, 0.5], ["Ni", "4i", 0, 0.3373, 0], ["Ni", "4j", 0, 0.3347, 0.5], ["Al", "4l", 0, 0.5, 0.2725], ["Al", "8n", 0, 0.1744, 0.26]], "relaxed_in": "r²SCAN", "before_relaxation": {"source": "a calculated one from the Alexandria database", "space_group": "Cmmm", "cell": {"a": 4.161, "b": 12.511, "c": 5.942}, "sites": [["Mg", "2a", 0, 0, 0], ["Ni", "2d", 0, 0, 0.5], ["Ni", "4i", 0, 0.3393, 0], ["Ni", "4j", 0, 0.3347, 0.5], ["Al", "4l", 0, 0.5, 0.2723], ["Al", "8n", 0, 0.1749, 0.2588]]}}, "notes_on_the_results": {"notes": ["No lower state came from starting with parallel spins."]}, "run_times": {"relaxation_and_ground_state": ["The learned potential PET-OMat, first guess at the structure, which DFT may not use (12 atoms): 9 s on 4 vCPUs (AMD EPYC).", "r²SCAN single point, 5 runs (12 atoms): from 8 s (192 k-points, light settings) to 23 s (576 k-points) on 4 vCPUs (Intel Xeon), summing to 74 s.", "r²SCAN relaxation (12 atoms, 270 k-points, 5 steps): 19 s on 16 vCPUs (Intel Xeon).", "r²SCAN single point with band energies (12 atoms, 320 k-points, bands at 244 k-points): 12 s on 16 vCPUs (Intel Xeon).", "Together these used 14 vCPU-minutes."]}}